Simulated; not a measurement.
{"formula": "Sm3CoAlS7", "space_group": "P6_3", "property": "effective masses", "method": {"name": "r²SCAN without spin–orbit coupling or phonons, as the bare bands' conductivity masses, averaged over each edge's carriers at 300 K", "program": "Our DFT code and BoltzTraP2 26.3.1", "known_error": "We have no test on magnets or on bands as narrow as its electrons' and holes', whose masses depend strongly on the functional, and whose real carriers often hop as small polarons."}, "notes": ["A carrier's mass is the harmonic mean over directions.", "The distance to the next band is the least at one k-point, among the states within 0.1 eV of the edge.", "The masses are averaged over magnetic domains.", "Real 4f levels, which are left out, can lie within the gap, and then take the place of a band edge.", "The moments are held in their order, which a real crystal may have lost at 300 K. Another order, even of nearly the same energy, can halve or double a heavy mass.", "Values are capped at 50 mₑ. A heavier mass is only rough, and the interpolation's noise can make it far too light.", "The remaining notes are on the crystal's structure and ground state.", "Sm is calculated as trivalent, with its 4f electrons held in the core, so their moment and levels are left out. Its PAW file is pslibrary's, regenerated with an added f projector that was set by agreement with VASP.", "Sm's empty 4f level may really lie below the conduction band, and narrow the gap.", "r²SCAN can choose the wrong magnetic order, or give one to a crystal that really has none."], "caution": "Some of these results are doubtful; see the notes after them.", "values": {"electron_mass_mₑ": 8.9, "electron_masses_by_direction_mₑ": {"in the ab plane": "over 50", "along c": 3.4}, "electron_density_of_states_mass_mₑ": 5.0, "effective_density_of_conduction_states_at_300_K_per_cm3": 2.8e+20, "distance_to_the_next_conduction_band_of_its_spin_eV": 0.44, "hole_mass_mₑ": 5.7, "hole_masses_by_direction_mₑ": {"in the ab plane": 14, "along c": 2.6}, "hole_density_of_states_mass_mₑ": 5.0, "effective_density_of_valence_states_at_300_K_per_cm3": 2.8e+20, "distance_to_the_next_valence_band_of_its_spin_eV": 0.02}, "structure": {"cell": {"a": 9.764, "c": 6.179}, "sites": [["Sm", "6c", 0.1548, 0.3769, 0], ["Co", "2a", 0, 0, 0.3199], ["Al", "2b", "1/3", "2/3", 0.4243], ["S", "2b", "1/3", "2/3", 0.7845], ["S", "6c", 0.0988, 0.2323, 0.5857], ["S", "6c", 0.0928, 0.5698, 0.2755]], "relaxed_in": "r²SCAN", "starting_structure": "a calculated one from the Materials Project"}, "ground_state": {"method": "r²SCAN", "program": "our DFT code", "energy_above_hull_meV_per_atom": 16, "magnetic_order_without_4f_moments": "antiferromagnetic", "kind_of_order_is_decided_in_this_method": false}, "notes_on_the_results": {"notes": ["Electrons: 50 mₑ in the ab plane and 3.35 along c, with a harmonic mean of 8.88. Their density-of-states mass, with all bands and valleys, is 4.97 mₑ. At the edge's own wavevector, the next band of its spin lies 0.69 eV higher. Among the states within 0.1 eV of the edge, that vertical distance falls to about 0.44 eV.", "The gap of these bands, 0.73 eV, is well under HSE06's, 1.96, but HSE06 can overstate the gaps of such compounds, so either may be the nearer.", "The magnetic cell is twice as large as the crystal's primitive cell. That folds the bands, so the next band can be the same one, brought from another wavevector.", "The remaining notes are on the crystal's structure and ground state.", "In its magnetic order, a distortion shifts atoms by up to 0.02 Å, which is averaged out in the structure that is given.", "Without a U, the gap in r²SCAN of a compound with moments on an open d shell can be several times too narrow."]}, "run_times": {"this_property": ["Our DFT code, r²SCAN single point with band energies, 7 runs (48 atoms, 48 k-points, spin-polarised): from 3.9 min (bands at 21 k-points) to 11 min (bands at 160 k-points) on 16 vCPUs (AMD EPYC), summing to 58 min.", "BoltzTraP2, band interpolation and Boltzmann transport (48 atoms, 18 bands, 309 irreducible k-points): 4 s on 4 vCPUs (AMD EPYC).", "Together these used 16 vCPU-hours."]}}